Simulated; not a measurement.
{"series": "Responses to fields and strains: Fluorite oxides with 4 La on cation sites and 2 anion vacancies, in a cell of 32 formula units, as a (111) film at -2% strain", "what_changes": "the host", "about": "These values are gathered from the members' own records, and the series may have further members that aren't given here. A pair of members is compared in the methods that have both. The methods disagree on it if two put it in opposite orders, each by more than any stated margin, and it's otherwise too close to tell if one is within that margin. Signs are counted likewise. A percentage is null where the mean size is within the margin. Agreement between methods doesn't show that they're right.", "quantities": [{"quantity": "the tetragonal phase's static permittivity normal to the film, with its fourfold axis at about 55° to the film's normal", "methods_and_checks": ["DFT, for one domain at 0 K, from structures that the learned potential PET-MAD proposed. Each functional has its own relaxations. Against measurements, the static permittivity of stress-free cells in r²SCAN+rVV10 had errors of −31 to +145% (8 values) in HfO2 and its alloys and −11 to +27% (6 values) in ZrO2 and its alloys."], "members": [{"member": "Hf0.5Zr0.5O2", "note": "In every method the tetragonal cell has distorted with the cell's own period, and only 33 to 38% of the Hf and Zr that could have eight bonds keep them. That can halve its permittivity.", "r²SCAN+rVV10": 38.0, "r²SCAN": 38.1, "PBEsol": 33.4, "LDA": 30.0}, {"member": "ZrO2", "note": "In every method the tetragonal cell has distorted with the cell's own period, and only 43 to 71% of the Hf and Zr that could have eight bonds keep them. That can halve its permittivity.", "r²SCAN+rVV10": 40.6, "r²SCAN": 42.4, "PBEsol": 43.6, "LDA": 45.1}], "agreement": {"margin": 0.4, "all methods": {"on_each_member's_sign": {"agree": 2, "disagree": 0}, "on_each_pair's_order": {"agree": 1, "disagree": 0}}, "r²SCAN against r²SCAN+rVV10": {"on_each_member's_sign": {"agree": 2, "disagree": 0}, "on_each_pair's_order": {"agree": 1, "disagree": 0}, "mean_difference": 0.95, "mean_absolute_difference_as_percent_of_the_mean_size": 2.4, "mean_absolute_difference_in_changes_between_members_as_percent_of_their_mean_size": 65.4}, "PBEsol against r²SCAN+rVV10": {"on_each_member's_sign": {"agree": 2, "disagree": 0}, "on_each_pair's_order": {"agree": 1, "disagree": 0}, "mean_difference": -0.8, "mean_absolute_difference_as_percent_of_the_mean_size": 9.7, "mean_absolute_difference_in_changes_between_members_as_percent_of_their_mean_size": 292.3}, "LDA against r²SCAN+rVV10": {"on_each_member's_sign": {"agree": 2, "disagree": 0}, "on_each_pair's_order": {"agree": 1, "disagree": 0}, "mean_difference": -1.75, "mean_absolute_difference_as_percent_of_the_mean_size": 15.9, "mean_absolute_difference_in_changes_between_members_as_percent_of_their_mean_size": 480.8}}}]}